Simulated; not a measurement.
{"formula": "V6Cr5Si", "space_group": "Immm", "property": "Bader charges", "method": {"name": "r²SCAN, with Bader's analysis of the density", "program": "our DFT code", "known_error": "In our tests on over 100 crystals, our DFT code's and VASP's mean charges of an element differed by 0.01 e in the median, and by about 0.3 e at most, in perchlorates, where our DFT code's match a calculation with all the electrons."}, "notes": ["Sites are numbered by element in the order of the structure's list, and are given only where an element's atoms differ by 0.05 e or more.", "A Bader charge is not an oxidation state: in a salt it's usually smaller, and in an alloy it also counts how the atoms share the space.", "Our own script averages the atoms' charges, and gives any maximum of the density on a bond between two like atoms of a non-metal or metalloid to those atoms.", "Electrons between the atoms, as in an electride, count as an atom's unless the density has a maximum there.", "The remaining notes are on the crystal's structure and ground state.", "r²SCAN puts the magnetic metals Cr, Fe and Co too low in energy beside many of their compounds, so one that has been made can seem unstable, most of all where that element is among its competing phases.", "r²SCAN can give a metal moments that are too large, or that the real one lacks, and can choose the wrong order."], "structure": {"cell": {"a": 4.128, "b": 5.88, "c": 12.443}, "sites": [["V", "4g", 0, 0.24, 0], ["V", "8l", 0, 0.2534, 0.3314], ["Cr", "2b", 0, 0.5, 0.5], ["Cr", "4i", 0, 0, 0.1688], ["Cr", "4j", 0.5, 0, 0.3407], ["Si", "2c", 0.5, 0.5, 0]], "relaxed_in": "r²SCAN", "starting_structure": "a calculated one from the Alexandria database"}, "values": {"mean_charges_e": {"V": 0.54, "Cr": -0.39, "Si": -1.31}, "charges_of_unlike_sites_e": {"Cr1": -0.43, "Cr2": -0.41, "Cr3": -0.35}, "mean_basin_volumes_Å3": {"V": 11.1, "Cr": 13.5, "Si": 17.2}}, "ground_state": {"method": "r²SCAN", "program": "our DFT code", "energy_above_hull_meV_per_atom": 71, "magnetic_order": "ferrimagnetic"}, "run_times": {"this_property": ["Our DFT code, r²SCAN single point with Bader charges (12 atoms, 560 k-points, spin-polarised): 55 s on 16 vCPUs (AMD EPYC)."]}}